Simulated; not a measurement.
{"formula": "Ca6Al2O", "space_group": "C2/m", "property": "magnetic moments under pressure", "method": {"name": "r²SCAN, from cells of slightly less and more volume with the shape and atoms relaxed, at 0 K", "program": "dft", "known_error": "In our tests of r²SCAN on three strongly magnetic metals, the net moment's fall with pressure was within 12% of the measured one in two of them, but three times too small in YFe₂, and in 29 crystals whose d ln m/d ln V was 1 or more, another meta-GGA found no magnetic order in half, and typically differed by a factor of two in the rest."}, "caution": "Some of these results are doubtful; see the notes after them.", "structure": {"cell": {"a": 11.832, "b": 7.116, "c": 7.189, "beta": 127.43}, "sites": [["Ca", "4i", 0.2459, 0, 0.2946], ["Ca", "8j", 0.0271, 0.2389, 0.7902], ["Al", "4i", 0.2495, 0, 0.7468], ["O", "2a", 0, 0, 0]], "relaxed_in": "r²SCAN", "starting_structure": "a calculated one from the Alexandria database"}, "values": {"log_moment_slope_with_log_volume": 0.38, "hydrostatic_bulk_modulus_GPa": 35.7}, "ground_state": {"method": "r²SCAN", "program": "dft", "energy_above_hull_meV_per_atom": 52, "magnetic_order": "ferromagnetic", "kind_of_order_is_decided_in_this_method": false}, "notes_on_the_results": {"notes": ["With 2% less and more volume (steps of 0.02 in ln V), and the shape and atoms relaxed, in the same magnetic order, the pressure changes by +0.74 and −0.68 GPa, which is a bulk modulus of 35.7 GPa. Each 1% of volume changes a by 0.33%, b by 0.32% and c by 0.36%, and the angles too.", "The integral of the spin density's size, which is 0.13 μB per atom, changes by −0.73% when squeezed and by +0.80% when stretched, so d ln m/d ln V is 0.38. The net moment changes by −0.004 and +0.005 μB per formula unit.", "Its elastic constants didn't settle whether the structure is mechanically stable, and these results are for it with its symmetry kept.", "The remaining notes are on the crystal's structure and ground state.", "The magnetic order is undecided, since no order with opposed spins was tried. DFT often gives a metal weak moments that the real one lacks, so this one's may not be real."]}, "run_times": {"this_property": ["r²SCAN relaxation in a fixed cell, 9 runs (9 atoms, 7×7×7 k-mesh, spin-polarised): from 36 s (2 steps) to 68 s (3 steps) on 16 vCPUs (AMD EPYC), summing to 7.2 min."]}}